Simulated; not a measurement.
{"formula": "Sr2Rh3Sn", "space_group": "R-3m", "property": "plasma frequency and Fermi velocity", "method": {"name": "r²SCAN", "program": "The DFT code and BoltzTraP2 26.3.1", "known_error": "In our tests on 28 metals, its plasma frequencies missed the measured ones by 13% in the median and were mostly too high, most of all in the magnets Fe and FeSn, at 1.7 and 2.6 times the measured."}, "notes": ["BoltzTraP2 interpolated the bands from 189 irreducible k-points. The sums over the Fermi surface are at 300 K, without spin–orbit coupling. The plasma frequency is Drude's, unscreened. All electrons are taken to have one mean free path λ, which isn't calculated. Correlations that make electrons heavier are left out."], "structure": {"cell": {"a": 5.792, "c": 12.745}, "sites": [["Sr", "6c", 0, 0, 0.3732], ["Rh", "9d", 0.5, 0, 0.5], ["Sn", "3a", 0, 0, 0]], "relaxed_in": "r²SCAN", "starting_structure": "a calculated one from the Open Quantum Materials Database"}, "values": {"plasma_frequency_eV": 3.87, "rms_fermi_velocity_1e5_m_per_s": 4.6, "resistivity_times_mean_free_path_1e-16_ohm_m2": 16.7, "lowest_plasma_frequency_eV": 3.51, "highest_plasma_frequency_eV": 4.51, "resistivity_times_mean_free_path_along_best_axis_1e-16_ohm_m2": 13.0, "resistivity_times_mean_free_path_along_worst_axis_1e-16_ohm_m2": 19.5}, "ground_state": {"method": "r²SCAN", "program": "dft", "energy_above_hull_meV_per_atom": 0, "magnetic_order": "none"}, "notes_on_the_results": {"notes": ["The plasma frequency is 3.51 eV in the ab plane and 4.51 along c, with a root mean square of 3.87. On their own k-mesh, these sums have 0.56 states per eV and atom at the Fermi level.", "The resistivity times λ is 19.5 × 10⁻¹⁶ Ω m² in the ab plane and 13.0 along c, with a harmonic mean of 16.7."]}, "run_times": {"this_property": ["r²SCAN single point with band energies, 2 runs (6 atoms, 432 k-points): 11 s (bands at 77 k-points) and 17 s (bands at 189 k-points) on 4 vCPUs (AMD EPYC).", "r²SCAN single point with band energies (6 atoms, 432 k-points, bands at 320 k-points): 10 s on 16 vCPUs (AMD EPYC).", "BoltzTraP2, band interpolation and Boltzmann transport, 2 runs (6 atoms, 5 bands): 6 s (77 irreducible k-points) and 6 s (189 irreducible k-points) on 4 vCPUs (AMD EPYC).", "Together these used 5.3 vCPU-minutes."]}}